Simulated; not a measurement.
{"formula": "Cd4ZnTe5", "space_group": "R3m", "property": "point defect", "of": {"defect": "In on Cd's site", "site": ["Cd", "3a", 0, 0, 0.1969]}, "method": {"name": "HSE06 supercell at one k-point, with the atoms held where r²SCAN+rVV10 left them after a search in PBEsol, and corrected for its size", "program": "VASP 6.6.1, with our DFT code for the band gap and the permittivities, and pydefect 0.10.1 for the correction", "known_error": "Twenty donors' levels were 0.13 eV from measured ones on average, but the eight deeper than 0.1 eV were 0.3 off and the worst 1.2."}, "notes": ["Charges from +1 to −3 were calculated, in a supercell of 70 atoms whose images lie 12.0 Å apart. There, at one mean-value k-point, away from Γ, VASP relaxed 23 defect structures with PBEsol, and then, with r²SCAN+rVV10, the best at each charge that the defect held. A relaxation stops, often at its first step in the second functional, once it is predicted to gain under 4 meV more in the first or 8 meV in the second, and that gain is counted. One that runs out of steps may have up to 50 meV left. The size correction (after Kumagai and Oba) uses a static permittivity of 10.5 to 10.7 by axis. Of three sites it is on the one that is lowest at a charge of +1, by 0.03 and 0.03 eV in PBEsol. Its other charges were started only there, and on another site its levels may differ. Of the four sites that Cd has, only three were calculated.", "Only the nearest neighbours are listed, so longer bonds may be left out.", "A shallow level's depth isn't the hybrid's own, since the model takes its mass and permittivity from the study in r²SCAN.", "The remaining notes are on the crystal's structure and ground state.", "Without spin–orbit coupling, a narrow gap in r²SCAN+rVV10 of a compound of Sb, Te, Hg or Tl can be too wide as well as too narrow.", "With spin–orbit coupling a gap in r²SCAN+rVV10 is usually too narrow, so it needn't be nearer the real one than the gap without."], "values": {"host_band_gap_eV": 1.57, "stable_charges": [1, 0], "transition_levels": [{"charges": "+1/0", "above_valence_band_eV": 1.56, "below_conduction_band_eV": 0.01, "kind": "shallow donor"}]}, "structure": {"cell": {"a": 4.543, "c": 55.94}, "sites": [["Cd", "3a", 0, 0, 0], ["Cd", "3a", 0, 0, 0.1969], ["Cd", "3a", 0, 0, 0.4015], ["Cd", "3a", 0, 0, 0.5985], ["Zn", "3a", 0, 0, 0.7997], ["Te", "3a", 0, 0, 0.1465], ["Te", "3a", 0, 0, 0.3512], ["Te", "3a", 0, 0, 0.5482], ["Te", "3a", 0, 0, 0.7526], ["Te", "3a", 0, 0, 0.9497]], "relaxed_in": "r²SCAN+rVV10", "starting_structure": "a calculated one from the Alexandria database"}, "ground_state": {"method": "r²SCAN+rVV10", "program": "our DFT code", "energy_above_hull_meV_per_atom": 14, "magnetic_order": "none"}, "notes_on_the_results": {"notes": ["VASP then ran HSE06 on three of the defect's structures and on the perfect cell, with the atoms held. Those are the states that were stable in r²SCAN or might become so, and the hybrid hasn't tested any other charge. The valence-band top is the perfect cell's highest level, moved by r²SCAN's step from its k-point to the true top, and the gap of 1.6 eV is HSE06's by our DFT code. These values leave out spin–orbit coupling, which narrows the ground state's gap by 0.26 eV.", "As the Fermi level rises through the gap, the defect's charge goes from +1 to 0. (+1/0) is shallow: no deeper state of its electron was found, and a hydrogen-like model with a calculated band mass of 0.12 free-electron masses binds it by roughly 0.014 eV. No negative state was found to be stable in the gap (though the crossing (+1/−1) lies only 0.25 eV inside the conduction band).", "Counting from the valence-band top, the study from r²SCAN+rVV10's energies, in the same gap, has (+1/0) shallow, about 0.014 eV from the conduction-band bottom by a hydrogen-like model.", "At a charge of +1, it has 4 Te at 2.80 Å, where Cd had 4 Te at 2.81 Å."]}, "run_times": {"this_property": ["Our DFT code, r²SCAN single point, 2 runs (10 atoms): 5 s (25 k-points) and 25 s (128 k-points) on 4 vCPUs.", "Our DFT code, r²SCAN single point with band energies (10 atoms, 25 k-points, bands at 35 k-points): 5 s on 16 vCPUs (AMD EPYC).", "Our DFT code, r²SCAN single point with band energies, 2 runs (10 atoms): 9 s (64 k-points, bands at 4 k-points) and 12 s (25 k-points, bands at 7 k-points) on 4 vCPUs (Intel Xeon 6975P-C).", "Our DFT code, HSE06 single point with band energies (10 atoms, 49 k-points, bands at 1 k-point): 85 s on 16 vCPUs (AMD EPYC).", "Our DFT code, r²SCAN DFPT Γ-point phonons, permittivity and Born charges with their ground state (10 atoms, 100 k-points, 200-point k-mesh for the density and further k-points of its own for the field's response): 9 s on one H100 GPU.", "pydefect, finite-size charge corrections, 32 runs: 2 to 6 s each on 4 vCPUs, summing to 89 s.", "Its runs, timed or not, include those on the perfect crystal, and the semilocal search for the defect's structures."]}}